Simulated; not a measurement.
{"formula": "CuGa0.5Fe0.5S2", "space_group": "I-42d", "property": "random alloy", "of": {"alloy": "CuGa1-xFexS2", "x": 0.5}, "method": {"name": "r²SCAN on a special quasirandom cell of 64 atoms, at 0 K and without the entropy of mixing; the gap is HSE06's without spin–orbit coupling, from that cell's highest filled level to its lowest empty one", "program": "The DFT code, and icet 4.0 for the arrangement", "known_error": "In our tests on 44 magnetic insulators of 3d metals, HSE06 missed the measured gap, mostly an edge of absorption, by 0.7 eV on average, and was usually too wide."}, "notes": ["Those differ slightly, which adds to the error of any difference between the runs, and can by itself fail a check.", "The gap is that of one small arrangement, whose outermost levels may lie on a few atoms, so it can differ in a larger cell.", "Without a U, r²SCAN's gap in a compound with moments on an open d shell can be several times too narrow, or missing.", "HSE06 can hold up the moments of an open d shell, and open a false gap in a compound that is really a metal, or make a real gap far too wide.", "r²SCAN can choose the wrong magnetic order for an end member, or give one to a crystal that really has none.", "The distances are means over each shared site's 4 nearest atoms.", "Our list of phases has no other structure of this formula, so none was compared."], "structure": {"cell": {"a": 5.291, "c": 10.493}, "sites": [["Cu", "4a", 0, 0, 0], [{"Ga": 0.5, "Fe": 0.5}, "4b", 0, 0, 0.5], ["S", "8d", 0.2514, 0.25, 0.125]], "relaxed_in": "r²SCAN", "starting_structure": "one between the relaxed CuGaS2 and CuFeS2, both begun in the structure of CuGaS2, which is a measured one from the Crystallography Open Database"}, "values": {"band_gap_eV": 1.69, "mixing_energy_meV_per_atom": 7.3, "interaction_parameter_eV_per_shared_site": 0.117, "formation_energy_eV_per_atom": -0.618, "net_spin_moment_μB_per_atom": 0.0, "mean_sizes_of_spin_moments_in_atomic_spheres_μB": {"Fe": 3.41}, "density_g_per_cm3": 4.31, "volume_Å3_per_atom": 18.36, "volume_above_vegards_law_percent": 0.4, "mean_nearest_neighbour_distances_Å": {"Ga–S": 2.29, "Fe–S": 2.27}}, "ground_state": {"method": "r²SCAN", "program": "dft", "energy_above_hull_meV_per_atom": 7}, "notes_on_the_results": {"notes": ["The cell's spins were started in the antiferromagnetic order that was found for CuFeS2. No other start was tried, so a lower state may exist, and a real alloy's spins may be disordered. The mixing energy is taken from each end member's own lowest state, which for CuGaS2 has no moments.", "The structure is the supercell's average, in CuGaS2's symmetry, and the atoms lie up to 0.05 Å from its sites. A learned potential took the relaxation's first steps, and DFT finished it.", "The formation energy is relative to fcc Cu, ferromagnetic bcc Fe, α-Ga and orthorhombic S₈."]}, "run_times": {"this_property": ["r²SCAN single point, 14 runs (8 atoms): from 7 s (75 k-points, spin-polarised) to 46 s (245 k-points, spin-polarised) on 4 vCPUs, summing to 4.0 min.", "r²SCAN single point, 5 runs (spin-polarised): from 13 s (16 atoms, 128 k-points, light settings) to 3.7 min (64 atoms, 36 k-points) on 16 vCPUs (AMD EPYC), summing to 5.0 min.", "r²SCAN relaxation (8 atoms, 75 k-points, 4 steps): 6 s on 4 vCPUs (AMD EPYC 9R45).", "r²SCAN relaxation, 5 runs (spin-polarised, 5 steps): from 11 s (8 atoms, 245 k-points) to 3.0 min (64 atoms, 16 k-points) on 16 vCPUs (AMD EPYC), summing to 4.0 min.", "r²SCAN single point with band energies, 2 runs (8 atoms, 75 k-points): 4 s (bands at 3 k-points) and 11 s (bands at 61 k-points) on 4 vCPUs (AMD EPYC).", "r²SCAN single point with band energies, 4 runs (spin-polarised): from 16 s (8 atoms, 245 k-points, bands at 15 k-points) to 20 min (64 atoms, 36 k-points, bands at 79 k-points) on 16 vCPUs, summing to 31 min.", "The learned potential PET-OMat, first guess at the structure, which DFT may not use (8 atoms): 10 s on 4 vCPUs (AMD EPYC).", "r²SCAN single point (8 atoms, 75 k-points, spin-polarised): 19 s on 4 vCPUs (AMD EPYC).", "The learned potential PET-OMat, relaxations of the shaken end members, with the choice of their supercell (64 atoms): 19 s on 4 vCPUs (Intel Xeon).", "icet and the learned potential PET-OMat, search for a special quasirandom structure, and its relaxation to start DFT from (64 atoms): 24 s on 4 vCPUs (AMD EPYC).", "HSE06 single point with band energies (64 atoms, 4 k-points, bands at 3 k-points, spin-polarised): 5.4 min on 32 vCPUs (AMD EPYC).", "Together these used 14 vCPU-hours.", "Its runs, timed or not, include those on its pure end members."]}}